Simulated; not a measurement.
{"formula": "Ag2Bi2O2SeS", "space_group": "P4mm", "property": "Seebeck coefficient against doping and temperature", "of": {"carriers": "electrons"}, "method": {"name": "Boltzmann equation at a constant relaxation time, on HSE06's bands with spin–orbit coupling, as our own script fitted them to its levels and r²SCAN's", "program": "The DFT code and BoltzTraP2 26.3.1", "known_error": "In our tests on 16 doped crystals with gaps under 1 eV in r²SCAN, it missed 66 measured coefficients by 20 μV/K in the median, and nine in ten by under 70. Our checks add no k-points between the lines that a note describes, so a value can occasionally be off by several times what they show, above all where many bands cross near an edge, as in a supercell."}, "notes": ["Each mass is that of one parabolic band with as many electrons and the same conductivity or Seebeck coefficient. Those are of the electrons alone, and count the undoped crystal's own among them.", "The values without an axis are for grains of all orientations side by side.", "While one sign of carrier conducts, the coefficient depends on how the relaxation time changes with energy, and not on its length. The second set of values has scattering in proportion to the density of states, which in doped crystals missed measurements by more, nearly always falling short, and sometimes had the wrong sign.", "Doping only moves the Fermi level in the static crystal's bands, which is crude at 10²¹ per cm³. Phonon drag and polarons are left out, and whether the crystal can be so doped or so heated isn't calculated.", "The remaining notes are on the crystal's structure and ground state.", "The ground state's two gaps alone don't show whether spin–orbit coupling has inverted the bands.", "r²SCAN puts Cu's and Ag's filled d levels too high, so such a compound's gap is typically 0.6 to 1.1 eV too narrow, and can close.", "With spin–orbit coupling a gap in r²SCAN is usually too narrow, unless the bands are inverted, so it needn't be nearer the real one than the gap without."], "caution": "Some of these results are doubtful; see the notes after them.", "structure": {"cell": {"a": 3.967, "c": 9.389}, "sites": [["Ag", "2c", 0.5, 0, 0], ["Bi", "1a", 0, 0, 0.356], ["Bi", "1b", 0.5, 0.5, 0.6194], ["O", "2c", 0.5, 0, 0.4865], ["Se", "1a", 0, 0, 0.7914], ["S", "1b", 0.5, 0.5, 0.1914]], "relaxed_in": "r²SCAN", "starting_structure": "a calculated one from the Open Quantum Materials Database"}, "values": {"net_doping_per_cm3": [1e+18, 1e+19, 1e+20, 1e+21], "seebeck_coefficient_microvolt_per_K": {"300 K": [-320, -143, -54, null], "600 K": [-422, -234, -100, null], "900 K": [-462, -299, -142, null]}, "seebeck_coefficient_with_scattering_by_density_of_states_microvolt_per_K": {"300 K": [-269, -97, -6, null], "600 K": [-354, -165, -37, null], "900 K": [-405, -218, -68, null]}, "seebeck_coefficient_by_axis_microvolt_per_K": {"a": {"300 K": [-322, -145, -61, null], "600 K": [-429, -242, -108, null], "900 K": [-471, -309, -150, null]}, "c": {"300 K": [-313, -133, -11, null], "600 K": [-392, -200, -39, null], "900 K": [-417, -245, -75, null]}}, "conductivity_over_relaxation_time_1e18_per_ohm_m_s": {"300 K": [0.11, 1.0, 7.7, null], "600 K": [0.094, 0.91, 7.5, null], "900 K": [0.09, 0.82, 7.1, null]}, "conductivity_over_relaxation_time_by_axis_1e18_per_ohm_m_s": {"a": {"300 K": [0.12, 1.2, 10, null], "600 K": [0.11, 1.1, 9.9, null], "900 K": [0.11, 1.0, 9.6, null]}, "c": {"300 K": [0.07, 0.65, 2.9, null], "600 K": [0.055, 0.51, 2.6, null], "900 K": [0.043, 0.38, 2.2, null]}}, "undoped_seebeck_coefficient_microvolt_per_K": {"600 K": -305, "900 K": -241}, "undoped_seebeck_coefficient_with_scattering_by_density_of_states_microvolt_per_K": {"600 K": -750, "900 K": -504}, "undoped_seebeck_coefficient_by_axis_microvolt_per_K": {"a": {"600 K": -287, "900 K": -235}, "c": {"600 K": -384, "900 K": -276}}, "undoped_conductivity_over_relaxation_time_1e18_per_ohm_m_s": {"600 K": 0.0007, "900 K": 0.027}, "undoped_conductivity_over_relaxation_time_by_axis_1e18_per_ohm_m_s": {"a": {"600 K": 0.00085, "900 K": 0.035}, "c": {"600 K": 0.00038, "900 K": 0.012}}, "undoped_carriers_of_each_sign_per_cm3": {"600 K": 5300000000000000.0, "900 K": 2.4e+17}, "fermi_level_above_the_conduction_band_bottom_eV": {"300 K": [-0.03, 0.05, 0.24, null], "600 K": [-0.12, 0.01, 0.22, null], "900 K": [-0.24, -0.05, 0.19, null]}, "conductivity_mass_in_electron_masses": {"300 K": [0.27, 0.28, 0.36, null], "600 K": [0.3, 0.31, 0.38, null], "900 K": [0.33, 0.34, 0.39, null]}, "seebeck_mass_in_electron_masses": {"300 K": [0.26, 0.26, 0.4, null], "600 K": [0.29, 0.3, 0.39, null], "900 K": [0.33, 0.34, 0.41, null]}, "highest_power_factor_over_relaxation_time_1e10_W_per_m_K2_s": {"300 K": 2.4, "600 K": 7.6, "900 K": 16}, "doping_at_that_power_factor_per_cm3": {"300 K": 1e+20, "600 K": 1e+20, "900 K": 5e+20}, "seebeck_coefficient_at_that_power_factor_microvolt_per_K": {"300 K": -51, "600 K": -93, "900 K": -74}, "with_a_coefficient_of_at_least_100_microvolt_per_K": {"highest_power_factor_over_relaxation_time_1e10_W_per_m_K2_s": {"300 K": 2.1, "600 K": 7.6, "900 K": 15}, "doping_at_that_power_factor_per_cm3": {"300 K": 1e+19, "600 K": 1e+20, "900 K": 2e+20}, "seebeck_coefficient_at_that_power_factor_microvolt_per_K": {"300 K": -131, "600 K": -100, "900 K": -101}}, "gap_of_these_bands_eV": 0.92}, "ground_state": {"method": "r²SCAN", "program": "dft", "energy_above_hull_meV_per_atom": 6, "magnetic_order": "none"}, "notes_on_the_results": {"notes": ["The bands are r²SCAN's, corrected by a fit to HSE06's own levels at 40 k-points. Near the edges the fit misses a point that is left out of it by about 2 meV, on average.", "The bands have a gap of 0.92 eV, against a gap of 0.55 eV in r²SCAN with spin–orbit coupling.", "Within 0.3 eV of their bottom, the conduction bands have minima at Z (one valley). Valleys with a barrier of under 15 meV between them count as one. Where two bands cross, the interpolation can make the crossing look like a valley.", "The sums count the calculated bands' states within 1.2 eV of the band edges, with BoltzTraP2's limit on the Fermi function's argument (fd._FD_XMAX) set to 60. For the second set, our script finds the mean squared velocity at each energy in bins of 0.005 meV, on up to eight randomly shifted k-meshes.", "BoltzTraP2 interpolated the bands from 1,152 k-points that symmetry leaves distinct, and misses further points near the edges by about 1 meV. The crystal's lattice planes lie up to 9.4 Å apart, so each k-point near a band edge was put on a line of 16 across the zone, at right angles to those planes. As a check, the sums were repeated with lines of half as many, and with a Fourier series that is smoother from one line to the next, each time with other random shifts. That changes the given tables of Seebeck coefficients and conductivities by 1% or less, with a coefficient's size taken as at least 86 μV/K and at most 500.", "The undoped crystal's own electrons and holes change the coefficient by 10 μV/K or more up to 10¹⁸ per cm³ at 900 K, and the second set's often at heavier doping and lower temperature too. Those values hang on the gap, and on giving electrons and holes the same relaxation time.", "The undoped values hang on the gap, and the coefficient above all on the assumption that electrons and holes have the same relaxation time. At 600 K they hold only for a perfect crystal, since a real one's defects can outnumber so few carriers. At 300 K so few carriers cross the gap that they aren't given.", "A null Seebeck coefficient at one doping is where the Fermi level would lie over 0.5 eV beyond the gap, which wasn't calculated.", "The highest power factor is sought among the dopings of 10¹⁷ to 10²¹ per cm³ that give the coefficient the carriers' own sign, and leave the Fermi level within 0.5 eV of the gap. At 900 K it is still rising at one of those limits. At 300, 600 and 900 K its coefficient is under 100 μV/K in size, so the carriers' own conduction of heat would leave a poor thermoelectric."]}, "run_times": {"this_property": ["r²SCAN+SOC single point with band energies, 4 runs (8 atoms, 128 k-points): from 10 s (bands at 40 k-points) to 18 s (bands at 143 k-points) on 16 vCPUs, summing to 62 s.", "r²SCAN+SOC single point with band energies, 3 runs (8 atoms, 128 k-points): from 30 s (bands at 3 k-points) to 40 s (bands at 11 k-points) on 4 vCPUs (Intel Xeon), summing to 1.7 min.", "Gaussian-process model of a hybrid's correction to the bands, 3 runs: 2 s each on 4 vCPUs (AMD EPYC), summing to 6 s.", "HSE06+SOC single point with band energies, 2 runs (8 atoms, 36 k-points, light settings): 65 s (bands at 12 k-points) and 2.7 min (bands at 18 k-points) on 16 vCPUs (Intel Xeon).", "r²SCAN+SOC single point with band energies, 6 runs (8 atoms, 128 k-points, bands at 138 k-points): 61 to 91 s each on 16 vCPUs (Intel Xeon), summing to 7.5 min.", "BoltzTraP2, band interpolation and Boltzmann transport, 3 runs (8 atoms, 12 bands): from 31 s to 57 s (both of those: 1,152 irreducible k-points) on 4 vCPUs (AMD EPYC), summing to 2.0 min.", "BoltzTraP2, band interpolation and search for valleys (8 atoms, 12 bands, 330 irreducible k-points): 16 s on 4 vCPUs (AMD EPYC).", "Together these used 3.6 vCPU-hours."]}}